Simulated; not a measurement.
{"formula": "CaBiFe2O6", "space_group": "I4mm", "property": "Bader charges", "method": {"name": "r²SCAN+U (U = 2.5 eV on Fe), with Bader's analysis of the density", "program": "our DFT code", "known_error": "In our tests on over 100 crystals, our DFT code's and VASP's mean charges of an element differed by 0.01 e in the median, and by about 0.3 e at most, in perchlorates, where our DFT code's match a calculation with all the electrons."}, "notes": ["Sites are numbered by element in the order of the structure's list, and are given only where an element's atoms differ by 0.05 e or more.", "A Bader charge is not an oxidation state: in a salt it's usually smaller, and in an alloy it also counts how the atoms share the space.", "Our own script averages the atoms' charges, and gives any maximum of the density on a bond between two like atoms of a non-metal or metalloid to those atoms.", "Electrons between the atoms, as in an electride, count as an atom's unless the density has a maximum there.", "The values leave out spin–orbit coupling.", "The remaining notes are on the crystal's structure and ground state.", "r²SCAN+U can choose the wrong magnetic order, or give one to a crystal that really has none."], "caution": "The crystal's structure or ground state is in some doubt; see the notes after the results.", "values": {"mean_charges_e": {"Ca": 1.65, "Bi": 1.94, "Fe": 1.93, "O": -1.24}, "charges_of_unlike_sites_e": {"O1": -1.19, "O2": -1.27}, "mean_basin_volumes_Å3": {"Ca": 12.5, "Bi": 17.7, "Fe": 6.9, "O": 12.3}}, "structure": {"cell": {"a": 5.515, "c": 7.756}, "sites": [["Ca", "2a", 0, 0, 0], ["Bi", "2a", 0, 0, 0.4776], ["Fe", "4b", 0, 0.5, 0.2784], ["O", "4b", 0, 0.5, 0.0433], ["O", "8c", 0.2415, 0.2415, 0.3097]], "relaxed_in": "r²SCAN+U (U = 2.5 eV on Fe)", "starting_structure": "a calculated one from the Alexandria database"}, "ground_state": {"method": "r²SCAN+U", "program": "our DFT code", "energy_above_hull_meV_per_atom": 90, "magnetic_order": "antiferromagnetic"}, "notes_on_the_results": {"notes": ["The remaining notes are on the crystal's structure and ground state.", "Against the structure on which the magnetic orders were first compared, the lowest one's relaxation strains the crystal by up to 1.8%.", "The crystal comes out as a metal with its U, which suits insulators: a U favours moments, and an order of charges or orbitals that would open a gap can be missed."]}, "run_times": {"this_property": ["Our DFT code, r²SCAN+U single point with Bader charges (20 atoms, 392 k-points, spin-polarised): 89 s on 16 vCPUs (Intel Xeon)."]}}